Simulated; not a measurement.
{"formula": "Hf5GaSn3", "space_group": "P6_3/mcm", "property": "phonon spectrum", "method": {"name": "harmonic phonons by finite displacements in r²SCAN", "program": "The DFT code for the forces and phonopy 4.13 for the interpolation, with our own scripts for the force constants and sums", "known_error": "In our tests on crystals that r²SCAN makes metals without moments, the entropy at 298 K was typically 2% from the measured one and at worst 13% too low (13 crystals), the highest optical frequency at Γ, without any longitudinal shift, typically 4% and at worst 14% (14), and the zone's boundary wasn't tested."}, "notes": ["The force constants are from frozen waves at 4 distinct wavevectors, on a superlattice that is at least 11 Å across.", "The electrons are smeared by 0.15 eV, which weakens any anomaly that comes from the Fermi surface.", "The sums over the modes are given whether or not the crystal survives to each temperature, and leave out anharmonicity, thermal expansion and the electrons' part.", "The k-points can move a metal's low modes far: in our tests a denser mesh raised one by half in one metal, and made a large imaginary one real in another.", "An instability that the Fermi surface causes between the calculated wavevectors could be missed, as could a weak one to a uniform strain.", "The Debye temperature is that of a Debye spectrum with the same mean frequency, and can lie far from the usual one, which rests on the sound waves.", "The dispersion's lines are in the reciprocal axes of the conventional cell, and run from Γ up to the wave that doubles the primitive cell. A point with * is interpolated, which is least sure for the lowest branches, and can make a real mode imaginary.", "The values leave out spin–orbit coupling."], "structure": {"cell": {"a": 8.598, "c": 5.807}, "sites": [["Hf", "4d", "1/3", "2/3", 0], ["Hf", "6g", 0.2656, 0, 0.25], ["Ga", "2b", 0, 0, 0], ["Sn", "6g", 0.6101, 0, 0.25]], "relaxed_in": "r²SCAN", "starting_structure": "a calculated one from the Materials Project"}, "values": {"has_imaginary_modes": false, "highest_frequency_cm-1": 230, "optical_frequencies_at_gamma_cm-1": [59, 61, 61, 71, 71, 76, 76, 83, 83, 86, 91, 94, 98, 100, 100, 101, 102, 102, 117, 117, 117, 119, 119, 132, 132, 134, 134, 135, 149, 155, 156, 158, 158, 164, 164, 167, 167, 173, 175, 176, 176, 177, 177, 188, 192, 201, 210, 210, 228, 229, 229], "frequencies_at_zone_boundary_cm-1": {"M": [42, 47, 50, 52, 56, 59, 62, 68, 68, 68, 69, 76, 84, 86, 93, 95, 98, 99, 106, 107, 109, 109, 112, 117, 119, 122, 127, 128, 134, 139, 139, 148, 148, 155, 157, 160, 160, 161, 161, 166, 168, 171, 177, 179, 180, 182, 192, 195, 197, 210, 210, 226, 230, 230], "L": [57, 57, 58, 58, 71, 71, 78, 78, 85, 85, 87, 87, 94, 94, 97, 97, 98, 98, 110, 110, 113, 113, 119, 119, 121, 121, 126, 126, 128, 128, 138, 138, 139, 139, 141, 141, 165, 165, 167, 167, 168, 168, 174, 174, 178, 178, 179, 179, 218, 218, 222, 222, 223, 223], "A": [64, 64, 64, 64, 79, 79, 85, 85, 85, 85, 86, 86, 88, 88, 88, 88, 100, 100, 112, 112, 112, 112, 116, 116, 117, 117, 117, 117, 129, 129, 136, 136, 136, 136, 143, 143, 164, 164, 173, 173, 173, 173, 176, 176, 176, 176, 182, 182, 219, 219, 222, 222, 222, 222]}, "dispersion_cm-1": {"(ζ, 0, 0)": {"ζ = 0": [0, 0, 0, 59, 61, 61, 71, 71, 76, 76, 83, 83, 86, 91, 94, 98, 100, 100, 101, 102, 102, 117, 117, 117, 119, 119, 132, 132, 134, 134, 135, 149, 155, 156, 158, 158, 164, 164, 167, 167, 173, 175, 176, 176, 177, 177, 188, 192, 201, 210, 210, 228, 229, 229], "ζ = 1/4*": [26, 27, 48, 51, 55, 61, 66, 69, 69, 77, 77, 81, 83, 83, 90, 98, 98, 100, 101, 111, 112, 113, 114, 119, 119, 120, 126, 128, 134, 136, 137, 149, 153, 157, 157, 159, 160, 164, 165, 168, 170, 173, 174, 179, 179, 179, 191, 192, 200, 210, 210, 227, 230, 230], "ζ = 1/2": [42, 47, 50, 52, 56, 59, 62, 68, 68, 68, 69, 76, 84, 86, 93, 95, 98, 99, 106, 107, 109, 109, 112, 117, 119, 122, 127, 128, 134, 139, 139, 148, 148, 155, 157, 160, 160, 161, 161, 166, 168, 171, 177, 179, 180, 182, 192, 195, 197, 210, 210, 226, 230, 230]}, "(ζ, ζ, 0)": {"ζ = 0": [0, 0, 0, 59, 61, 61, 71, 71, 76, 76, 83, 83, 86, 91, 94, 98, 100, 100, 101, 102, 102, 117, 117, 117, 119, 119, 132, 132, 134, 134, 135, 149, 155, 156, 158, 158, 164, 164, 167, 167, 173, 175, 176, 176, 177, 177, 188, 192, 201, 210, 210, 228, 229, 229], "ζ = 1/3*": [42, 51, 51, 54, 54, 56, 65, 68, 68, 69, 73, 73, 85, 85, 85, 100, 100, 105, 106, 106, 109, 109, 112, 115, 116, 117, 127, 127, 137, 138, 138, 152, 152, 152, 152, 156, 161, 162, 162, 166, 169, 176, 176, 176, 176, 184, 192, 197, 197, 210, 210, 225, 230, 230], "ζ = 1/2": [42, 47, 50, 52, 56, 59, 62, 68, 68, 68, 69, 76, 84, 86, 93, 95, 98, 99, 106, 107, 109, 109, 112, 117, 119, 122, 127, 128, 134, 139, 139, 148, 148, 155, 157, 160, 160, 161, 161, 166, 168, 171, 177, 179, 180, 182, 192, 195, 197, 210, 210, 226, 230, 230]}, "(0, 0, ζ)": {"ζ = 0": [0, 0, 0, 59, 61, 61, 71, 71, 76, 76, 83, 83, 86, 91, 94, 98, 100, 100, 101, 102, 102, 117, 117, 117, 119, 119, 132, 132, 134, 134, 135, 149, 155, 156, 158, 158, 164, 164, 167, 167, 173, 175, 176, 176, 177, 177, 188, 192, 201, 210, 210, 228, 229, 229], "ζ = 1/4*": [36, 36, 62, 67, 69, 69, 71, 71, 78, 78, 86, 89, 91, 95, 95, 96, 98, 98, 99, 99, 108, 111, 115, 115, 119, 119, 122, 122, 134, 134, 134, 142, 149, 150, 150, 157, 168, 168, 170, 171, 171, 174, 176, 176, 176, 177, 177, 194, 203, 214, 214, 227, 228, 228], "ζ = 1/2": [64, 64, 64, 64, 79, 79, 85, 85, 85, 85, 86, 86, 88, 88, 88, 88, 100, 100, 112, 112, 112, 112, 116, 116, 117, 117, 117, 117, 129, 129, 136, 136, 136, 136, 143, 143, 164, 164, 173, 173, 173, 173, 176, 176, 176, 176, 182, 182, 219, 219, 222, 222, 222, 222]}}, "density_of_states": {"bin_width_cm-1": 20, "percent_of_modes": [0, 1, 6, 12, 12, 16, 12, 8, 18, 5, 4, 6]}, "mean_frequency_cm-1": 131, "mean_frequency_by_element_cm-1": {"Hf": 113, "Ga": 192, "Sn": 140}, "debye_temperature_of_the_mean_frequency_K": 251, "widest_gap_cm-1": 0, "zero_point_energy_meV_per_atom": 24.3, "vibrational_free_energy_meV_per_atom": {"50 K": 24, "100 K": 18, "200 K": -5, "298 K": -40, "600 K": -192, "1000 K": -453}, "vibrational_entropy_J_per_K_mol_atoms": {"50 K": 5.0, "100 K": 14.9, "200 K": 29.5, "298 K": 39.0, "600 K": 56.1, "1000 K": 68.7}, "isochoric_heat_capacity_J_per_K_mol_atoms": {"50 K": 9.9, "100 K": 18.5, "200 K": 23.0, "298 K": 24.0, "600 K": 24.7, "1000 K": 24.9}, "isochoric_specific_heat_at_298_K_J_per_g_K": 0.164, "mean_on_site_force_constant_N_per_m": {"Hf": 153, "Ga": 164, "Sn": 148}, "rms_displacement_along_one_axis_at_298_K_Å": {"Hf": 0.072, "Ga": 0.075, "Sn": 0.073}, "rms_displacement_along_one_axis_at_0_K_Å": {"Hf": 0.031, "Ga": 0.039, "Sn": 0.034}, "rms_displacement_by_axis_at_298_K_Å": {"Hf": {"c": 0.071, "perpendicular to c": 0.073}, "Ga": {"c": 0.08, "perpendicular to c": 0.072}, "Sn": {"c": 0.078, "perpendicular to c": 0.07}}}, "ground_state": {"method": "r²SCAN", "program": "dft", "energy_above_hull_meV_per_atom": 0, "magnetic_order": "none"}, "notes_on_the_results": {"notes": ["The zone's boundary is listed only where a wave doubles the cell. The softest mode there has 67% of its kinetic energy on Hf, 22% on Sn and 11% on Ga, and moves the atoms mostly perpendicular to c. Hf moves furthest.", "The spectrum has no gap wider than 6 cm⁻¹."]}, "run_times": {"this_property": ["r²SCAN single point, 30 runs: from 32 s (18 atoms, 360 k-points) to 12 min (36 atoms, 180 k-points) on 16 vCPUs, summing to 2.4 h.", "phonopy, phonon spectrum and thermal properties from given force constants (18 atoms): 2 s on 4 vCPUs (Intel Xeon).", "phonopy, phonon density of states from given force constants (18 atoms): 1 s on 4 vCPUs (Intel Xeon).", "phonopy, phonon dispersion from given force constants (18 atoms): 1 s on 4 vCPUs (Intel Xeon).", "Together these used 39 vCPU-hours."]}}